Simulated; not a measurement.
{"formula": "Sr2FeHfO6", "space_group": "Fm-3m", "property": "magnetocrystalline anisotropy and orbital moments", "method": {"name": "r²SCAN with spin–orbit coupling, by second variation with a local stand-in for r²SCAN's exchange–correlation kernel in the spins' response", "program": "dft", "known_error": "On 20 ferromagnetic metals in our tests, given their measured structures and orders, it had the measured easy direction for 15 and the anisotropy constant within a factor of two for 10, but another order can reverse its sign."}, "notes": ["The finest k-mesh has 1,960 points, with 142 empty bands and a smearing of 0.1 eV.", "The remaining notes are on the crystal's structure and ground state.", "r²SCAN+U can choose the wrong magnetic order, or give one to a crystal that really has none."], "caution": "The crystal's structure or ground state is in some doubt; see the notes after the results.", "structure": {"cell": {"a": 7.963}, "sites": [["Sr", "8c", 0.25, 0.25, 0.25], ["Fe", "4a", 0, 0, 0], ["Hf", "4b", 0.5, 0.5, 0.5], ["O", "24e", 0.2433, 0, 0]], "relaxed_in": "r²SCAN+U (U = 2.5 eV on Fe)", "starting_structure": "a calculated one from the Materials Project"}, "values": {"anisotropy_constant_MJ_per_m3": null}, "ground_state": {"method": "r²SCAN+U", "program": "dft", "energy_above_hull_meV_per_atom": 54, "magnetic_order": "antiferromagnetic"}, "notes_on_the_results": {"notes": ["None of the figures below is given as a value, since it is an oxide or a halide that comes out as a metal, which is often false and then spoils the anisotropy.", "Spin–orbit coupling is added to the collinear state by second variation. In r²SCAN the spin moments within atomic spheres are Fe ±3.33, O ±0.04 μB. This calculation leaves out the U, so its moments and gap differ from the ground state's.", "The easy axis comes out as c. Spins at right angles to it, along a, cost 1.13 meV per magnetic atom more, so K = 1.43 MJ/m³, to within about 0.08 from the k-points and their smearing. The order has less symmetry than the crystal, and this is for the domain whose spins are reversed by the shortest step along [011] and kept by that along [110].", "Orbital moments within atomic spheres, in second variation, with the spins along c and then along a, and positive where parallel to the atom's spin: Fe 0.003 and 0.003 μB.", "In the calculated order, spins are opposed in 2/3 of the Fe–Fe pairs at 5.63 Å and in none at 7.96 Å. The real crystal's pattern can be another.", "The remaining notes are on the crystal's structure and ground state.", "Another structure of this formula, one from the Materials Project in space group C2/m, lies 8 meV per atom below the crystal.", "The Fe ions lie on a symmetry axis and, by a rough count from the net moment, may have their d level partly filled, and no run started from a Jahn–Teller distortion that alternates from ion to ion. So r²SCAN+U could have missed a gap that needs such a distortion, or an order of the orbitals or charges.", "The crystal comes out as a metal with its U, which suits insulators: a U favours moments, and an order of charges or orbitals that would open a gap can be missed."]}, "run_times": {"this_property": ["r²SCAN single point with force-theorem magnetic anisotropy, 2 runs (20 atoms, 245 k-points, spin-polarised): 55 s and 2.0 min (1,960-point k-mesh for the non-self-consistent bands) on 16 vCPUs (AMD EPYC).", "pymatgen, Ewald sums of magnetic dipoles: 2 s on 4 vCPUs (Intel Xeon).", "Together these used 47 vCPU-minutes."]}}